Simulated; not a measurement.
{"formula": "LaTaO4", "space_group": "Cmc2_1", "property": "point defect", "of": {"defect": "O vacancy", "site": ["O", "4a", 0, 0.0865, 0.5801]}, "method": {"name": "r²SCAN supercell at one k-point, searched from several starting structures in PBEsol, corrected for its size, and set against HSE06's band edges", "program": "VASP 6.6.1, with our DFT code for the band edges and the permittivity, and pydefect 0.10.1 for the correction", "known_error": "Seven anion vacancies' levels were 0.6 eV from measured ones on average; formation energies were 0.5 eV off for Schottky and Frenkel pairs, nearly all in halides, and a like calculation of neutral oxygen vacancies was 0.8 eV off."}, "notes": ["The remaining notes are on the crystal's structure and ground state.", "In a wide-gap oxide of Ti, V, Nb, Ta, Mo or W, the gap in r²SCAN is typically 0 to 15% below the measured edge of absorption, by our tests."], "caution": "Some of these results are doubtful; see the notes after them.", "structure": {"cell": {"a": 3.952, "b": 14.707, "c": 5.649}, "sites": [["La", "4a", 0, 0.1712, 0], ["Ta", "4a", 0, 0.4148, 0.0473], ["O", "4a", 0, 0.0865, 0.5801], ["O", "4a", 0, 0.301, 0.2536], ["O", "4a", 0, 0.3367, 0.7804], ["O", "4a", 0, 0.4692, 0.3901]], "relaxed_in": "r²SCAN", "starting_structure": "a measured one from the Crystallography Open Database"}, "values": {"host_band_gap_eV": 4.91, "further_charges_may_be_stable": true, "growth_for_these_energies": {"favours_the_defect": "most", "chemical_potentials_from_elements_at_0_K_eV": {"O": -4.64}, "in_equilibrium_with": ["elemental Ta", "solid La₃TaO₇ from the Materials Project"]}, "opposite_growth": {"chemical_potentials_from_elements_at_0_K_eV": {"O": -1.1}, "in_equilibrium_with": ["O₂ gas at 1000 K and 1 bar"], "adds_to_formation_energy_eV": 3.54}, "unpaired_electrons": {"+2": 0, "+1": 1, "0": 0}}, "ground_state": {"method": "r²SCAN", "program": "our DFT code", "energy_above_hull_meV_per_atom": 0, "magnetic_order": "none"}, "notes_on_the_results": {"notes": ["The perfect crystal gains by a distortion that a defect or a carrier set off in the larger supercell, so it is probably unstable at 0 K, and these numbers are for the undistorted form.", "Charges from +2 to 0 were calculated, in a supercell of 60 atoms whose images lie 9.5 Å apart. There, at one mean-value k-point, away from Γ, VASP relaxed 18 defect structures with PBEsol, and then, with r²SCAN, the best at each charge that the defect held. A relaxation stops, often at its first step in the second functional, once it is predicted to gain under 4 meV more in the first or 8 meV in the second, and that gain is counted. One that runs out of steps may have up to 50 meV left. The size correction (after Kumagai and Oba) uses a static permittivity of 27 to 67 by axis. Each of three sites of O had its own search through the charges. The numbers here are for the site O1, on which the defect costs least in r²SCAN, to within 0.1 eV, in mid-gap. Of the four sites that O has, only three were calculated.", "Aligned by the mean electrostatic potential, HSE06's valence-band top lies 0.69 eV below r²SCAN's, and its conduction-band bottom 0.35 eV above r²SCAN's, whose gap is 3.87 eV with the supercell's settings. These values leave out spin–orbit coupling, which narrows the ground state's gap by 0.05 eV. Unless it is said below, a deep level stays put while those edges move, so its depth changes by that edge's shift.", "With r²SCAN, VASP also ran the states that are stable or nearly so in a larger supercell, of 120 atoms whose images lie 12.3 Å apart, but at a charge of +1, a distortion arises there by which the perfect crystal itself gains 0.06 eV. So they all keep the first cell's energies, of which that state's is less sure than usual.", "At a charge of +2, its 2 nearest Ta (at first 1.98 Å away) move about 0.2 Å outwards. At a charge of +1, with one unpaired electron and 50% of the atoms' spin on two Ta, its 2 nearest Ta (at first 1.98 Å away) move about 0.05 Å outwards. At a charge of 0, its 2 nearest Ta (at first 1.98 Å away) move about 0.05 Å inwards.", "At a charge of +1 the defect can capture a hole from the valence-band top, which frees 4.00 eV. The atoms then move, by 4.3 amu^½ Å in mass-weighted distance, and give 1.30 eV to phonons, so the emission peaks at 2.70 eV. Of that relaxation, 0.39 eV is the correction for the cell's size, mostly for the ions' polarisation beyond it. The motion and its forces are only those within the cell. By the forces that set off that motion, the phonons' mean energy is 52 meV, and so the Huang–Rhys factor is 25. That makes the band 0.62 eV wide at half its height in the cold, and 0.70 eV at 300 K. The two states' parabolas cross 1.4 eV up, which is the classical barrier to capture without light. Any error in HSE06's gap passes into these energies. Stiff modes rule the phonons' mean energy, so the Huang–Rhys factor is a lower bound. The hole is taken from its band's edge, though by this method it first traps itself in this crystal, by 0.67 eV, which would lower the zero-phonon line by as much. In our tests in GaN, this method's emission peaks were 0.15 to 0.9 eV too low.", "No run was made at a negative charge, since the search stops where PBEsol shows no level of the defect's own for more electrons, so such a state isn't ruled out.", "The levels on the other sites are only for information, and are from r²SCAN's energies, counted from HSE06's valence-band top. On O3 it costs 0.09 eV more in mid-gap, and has (+2/+1) at 4.06 eV; (+1/0) at 4.35 eV. On O4 it costs 0.12 eV more in mid-gap, and has (+2/+1) at 4.12 eV; (+1/0) at 4.23 eV.", "O₂ is taken as no richer than at 1000 K and 1 bar, and all else is at 0 K. With the Fermi level less than 3.21 eV above the valence-band top its energy is below zero, so it would form until it had pushed the Fermi level back.", "The charge +1 is stable by only 0.08 eV, which is within this method's error, so it may not be stable at all. An element's sites are numbered in the order in which the structure lists them. In such a compound of Ta, HSE06's gap may be too wide as well as too narrow, and the levels' depths err with it. The edges' error also passes into the formation energies of charged states, and of those with a shallow or localised carrier.", "Another form of this crystal is 5 meV per atom lower, so this one may be unstable to a distortion that this supercell can't hold."]}, "run_times": {"this_property": ["Our DFT code, HSE06 single point with band energies (12 atoms, 36 k-points, bands at 6 k-points): 65 s on 16 vCPUs (AMD EPYC).", "Our DFT code, r²SCAN single point with band energies (12 atoms, 135 k-points, bands at 4 k-points): 10 s on 4 vCPUs (AMD EPYC).", "Our DFT code, r²SCAN DFPT Γ-point phonons, permittivity and Born charges with their ground state (12 atoms, 48 k-points, further k-points of its own for the field's response): 23 s on 16 vCPUs (AMD EPYC).", "pydefect, finite-size charge corrections, 26 runs: 2 to 3 s each on 4 vCPUs (AMD EPYC), summing to 62 s.", "Its runs, timed or not, include those on the perfect crystal, and any on an element, but not those behind its hull of competing phases."]}}